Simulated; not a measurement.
{"formula": "RbZn2(BO3)Cl2", "space_group": "R32", "property": "band gap", "method": {"name": "HSE06, without phonons or spin–orbit coupling, but for the values that name the coupling", "program": "dft"}, "notes": ["HSE06's band edges were sought on its k-mesh, at points where the ground state's bands lie at or near their edges, and where its own levels pointed to a narrower gap. So a place that symmetry doesn't fix is usually taken from those bands, and is only rough.", "Coordinates of k are in the reciprocal axes of the conventional cell."], "structure": {"cell": {"a": 4.972, "c": 27.379}, "sites": [["Rb", "3a", 0, 0, 0], ["Zn", "6c", 0, 0, 0.1926], ["B", "3b", 0, 0, 0.5], ["O", "9e", 0.7236, 0, 0.5], ["Cl", "6c", 0, 0, 0.275]], "relaxed_in": "r²SCAN", "starting_structure": "a calculated one from the Open Quantum Materials Database"}, "values": {"band_gap_eV": 5.61, "gap_type": "indirect", "valence_top_at": "near k = (0.33, 0.33, 0.5)", "conduction_bottom_at": "Γ", "least_direct_gap_eV": 5.97, "least_direct_gap_at": "Γ", "band_gap_with_spin_orbit_eV": 5.61}, "measured": ["Measured: optical gap 6.25 eV (UV absorption edge)."], "ground_state": {"method": "r²SCAN", "program": "dft", "energy_above_hull_meV_per_atom": 0, "band_gap_eV": 4.37, "magnetic_order": "none"}, "notes_on_the_results": {"notes": ["Spin–orbit coupling doesn't change the gap in r²SCAN on this structure, and so is taken not to change HSE06's."], "on_the_method": {"known_error": "In our tests on crystals other than halides to which it gave 4 to 6 eV, HSE06 missed 14 measured band gaps by 0.4 eV on average, nearly always too narrow, and 28 edges of absorption by as much, either way."}}, "run_times": {"this_property": ["HSE06 single point with band energies (9 atoms, 32 k-points, bands at 1 k-point): 16 s on 16 vCPUs (AMD EPYC).", "r²SCAN+SOC single point with band energies (9 atoms, 49 k-points, with a search for the band edges over many further k-points): 21 s on 16 vCPUs (AMD EPYC).", "Together these used 9.9 vCPU-minutes.", "Of these, the runs added for a study of the band edges with spin–orbit coupling (methods run: r²SCAN+SOC) used 5.6 vCPU-minutes.", "A calculation may also rest on runs that weren't added for it."]}}